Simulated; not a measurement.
{"formula": "LiV2Se4", "space_group": "C2/m", "property": "plasma frequency and Fermi velocity", "method": {"name": "r²SCAN", "program": "The DFT code and BoltzTraP2 26.3.1", "known_error": "In our tests on 28 metals, its plasma frequencies missed the measured ones by 13% in the median and were mostly too high, most of all in the magnets Fe and FeSn, at 1.7 and 2.6 times the measured."}, "notes": ["BoltzTraP2 interpolated the bands from 1171 irreducible k-points. The sums over the Fermi surface are at 300 K, without spin–orbit coupling. The plasma frequency is Drude's, unscreened. All electrons are taken to have one mean free path λ, which isn't calculated. Correlations that make electrons heavier are left out.", "These are the figures of the magnetic order that is given, and can change much with that order.", "The remaining notes are on the crystal's structure and ground state.", "Without a U, r²SCAN can turn an insulating sulfide or selenide with moments into a metal, as r²SCAN did GaV₄S₈ in our tests, though most such metals had no gap in HSE06 either.", "r²SCAN can give a metal moments that are too large, or that the real one lacks, and can choose the wrong order."], "caution": "The crystal's structure or ground state is in some doubt; see the notes after the results.", "structure": {"cell": {"a": 14.088, "b": 3.509, "c": 6.229, "beta": 112.93}, "sites": [["Li", "2a", 0, 0, 0], ["V", "4i", 0.2497, 0, 0.2699], ["Se", "4i", 0.1439, 0, 0.8262], ["Se", "4i", 0.3718, 0, 0.6869]], "relaxed_in": "r²SCAN", "starting_structure": "a calculated one from the Alexandria database"}, "values": {"plasma_frequency_eV": 1.35, "rms_fermi_velocity_1e5_m_per_s": 1.9, "resistivity_times_mean_free_path_1e-16_ohm_m2": 55.7, "lowest_plasma_frequency_eV": 0.57, "highest_plasma_frequency_eV": 1.74, "resistivity_times_mean_free_path_along_best_axis_1e-16_ohm_m2": 35.0, "resistivity_times_mean_free_path_along_worst_axis_1e-16_ohm_m2": 243, "spin_polarisation_of_current_percent": 60}, "ground_state": {"method": "r²SCAN", "program": "dft", "energy_above_hull_meV_per_atom": 28, "magnetic_order": "ferromagnetic"}, "notes_on_the_results": {"notes": ["The plasma frequency is 1.74 eV along b, 1.45 at 2° from c and 0.57 at 2° from the normal to the bc plane, with a root mean square of 1.35.", "The resistivity times λ is 35.0 × 10⁻¹⁶ Ω m² along b, 47.2 along c and 243 normal to the bc plane, with a harmonic mean of 55.7.", "The mean plasma frequency is 1.21 eV for the majority spin and 0.60 eV for the minority spin, which add in squares. In these sums the two spins have 0.37 and 0.02 states per eV and atom, with root-mean-square velocities of 1.74 and 3.75 × 10⁵ m/s. With one relaxation time, the current's spin polarisation is 60%, in favour of the majority spin.", "The remaining notes are on the crystal's structure and ground state.", "The crystal lies 28 meV per atom above another structure of this formula, one built by analogy with a form of LiTi₂S₄, in space group C2/m too but with its atoms arranged differently."]}, "run_times": {"this_property": ["r²SCAN single point with band energies, 6 runs (7 atoms, 768 k-points, spin-polarised): from 22 s (bands at 162 k-points) to 41 s (bands at 414 k-points) on 16 vCPUs (Intel Xeon), summing to 3.4 min.", "BoltzTraP2, band interpolation and Boltzmann transport, 3 runs (7 atoms, 8 bands): from 4 s (162 irreducible k-points) to 11 s (1,171 irreducible k-points) on 4 vCPUs (AMD EPYC), summing to 19 s.", "Together these used 55 vCPU-minutes."]}}